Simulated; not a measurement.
{"formula": "BaMg30CrO32", "space_group": "P4/mmm", "property": "magnetic ground state among collinear orders", "method": {"name": "r²SCAN+U (U = 1 eV on Cr)", "program": "dft", "known_error": "On oxides and halides with a U in our tests, it told rightly whether a magnet has a net moment or is an antiferromagnet in 158 of 184, missed measured ordered moments by 0.3 μB on average, and gave an order to 10 of 11 that really have none. Its competing phases and elements may have used any of our builds. Put on one zero, their energies agreed within 0.13 meV per atom in nine of ten, but about one magnetic run in fifty ended in another state."}, "notes": ["The moments are spins alone, and a site's is that within a sphere whose radius is about 0.4 of its atom's shortest bond.", "A label such as O2 counts that element's sites, in the structure's order.", "In our tests on oxides, the gap in r²SCAN with a U missed measured ones by 0.5 eV on average, and was about as often too wide as too narrow."], "caution": "Some of these results are doubtful; see the notes after them.", "values": {"magnetic_order": "ferromagnetic", "kind_of_order_is_decided_in_this_method": false, "net_moment_μB_per_formula_unit": 4.0, "magnetisation_T": 0.074, "site_moments_μB": {"Cr": 3.15, "O2": 0.05}, "list_of_orders": [{"order": "spins opposed in half of the Cr–Cr pairs at 8.53 Å and all at 8.61 Å", "energy_meV_per_magnetic_atom": -0.1}, {"order": "spins opposed in all of the Cr–Cr pairs at 8.53 Å and all at 8.61 Å", "energy_meV_per_magnetic_atom": -0.1}, {"order": "spins opposed in none of the Cr–Cr pairs at 8.53 Å and all at 8.61 Å", "energy_meV_per_magnetic_atom": -0.1}, {"order": "spins opposed in half of the Cr–Cr pairs at 8.53 Å and none at 8.61 Å", "energy_meV_per_magnetic_atom": 0.0}, {"order": "parallel spins", "energy_meV_per_magnetic_atom": 0}]}, "structure": {"cell": {"a": 8.53, "c": 8.614}, "sites": [["Ba", "1a", 0, 0, 0], ["Mg", "1b", 0, 0, 0.5], ["Mg", "1d", 0.5, 0.5, 0.5], ["Mg", "2e", 0, 0.5, 0.5], ["Mg", "2f", 0, 0.5, 0], ["Mg", "4j", 0.2566, 0.2566, 0], ["Mg", "4k", 0.2506, 0.2506, 0.5], ["Mg", "8s", 0.2572, 0, 0.2578], ["Mg", "8t", 0.2517, 0.5, 0.2532], ["Cr", "1c", 0.5, 0.5, 0], ["O", "2g", 0, 0, 0.2784], ["O", "2h", 0.5, 0.5, 0.2674], ["O", "4i", 0, 0.5, 0.2552], ["O", "4l", 0.2787, 0, 0], ["O", "4m", 0.2549, 0, 0.5], ["O", "4n", 0.2554, 0.5, 0], ["O", "4o", 0.2485, 0.5, 0.5], ["O", "8r", 0.2497, 0.2497, 0.2493]], "relaxed_in": "r²SCAN+U (U = 1 eV on Cr)", "starting_structure": "a calculated one from the Materials Project"}, "ground_state": {"method": "r²SCAN+U", "program": "dft", "energy_above_hull_meV_per_atom": 102}, "notes_on_the_results": {"notes": ["By their coarse meshes of k-points, the list's energies can be several meV off.", "The lowest calculated mixture of competing phases rests on the fitted energy of Cr, with which that metal's compounds are usually off by 0.1 eV for each of its atoms, and seldom by over 0.3. Alloys and other metal-rich compounds of Cr are left out in r²SCAN+U, and one of them might lower the mixture.", "The magnetic order is undecided, since the lowest states are too close to rank with confidence. One of them has opposed spins and no net moment, and the values are for another. The spins lie 8.5 Å or more apart and hardly couple, so they would be paramagnetic at all but the lowest temperatures.", "No state is clearly lower than this one, of those found from six collinear starts. The list's distances and energies, per Cr, are from rougher runs with fewer k-points, on the structure relaxed from parallel spins. With the full k-points, and relaxed only where that promised a gain, the best other state lies 0.1 meV per Cr lower. That is so slight that parallel spins are shown by convention. The list leaves out further states, from 0.0 up.", "The electrons with a U may settle in several states, and this is the lowest that a search found in this cell."]}}